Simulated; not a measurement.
{"formula": "BaRh2O6", "space_group": "P-31m", "property": "a calculation that gave no result", "of": {"calculation": "the phonons' Boltzmann equation", "settings": {"functional": "r2SCAN", "temperature": 300, "grain": 100}}, "method": {"name": "the phonons' Boltzmann equation, for the crystal as relaxed in r²SCAN", "program": "dft"}, "notes": ["The remaining notes are on the crystal's structure and ground state.", "Without a U, r²SCAN can turn an insulating oxide or halide with moments into a metal.", "r²SCAN can give a metal moments that are too large, or that the real one lacks, and can choose the wrong order."], "caution": "The crystal's structure or ground state is in some doubt; see the notes after the results.", "structure": {"cell": {"a": 5.231, "c": 5.592}, "sites": [["Ba", "1a", 0, 0, 0], ["Rh", "2d", "1/3", "2/3", 0.5], ["O", "6k", 0.3961, 0, 0.3056]], "relaxed_in": "r²SCAN", "starting_structure": "a calculated one from the Alexandria database"}, "ground_state": {"method": "r²SCAN", "program": "dft", "energy_above_hull_meV_per_atom": 38, "magnetic_order": "antiferromagnetic"}, "notes_on_the_results": {"notes": ["The conductivity isn't settled, since in 2 of the first 2 pairs of displaced supercells the electrons settled with other magnetic moments than the crystal's at rest. The supercells have other k-points and another smearing than the ground state, which can change a metal's moments too.", "The remaining notes are on the crystal's structure and ground state.", "Against the structure on which the magnetic orders were first compared, the lowest one's relaxation shifts atoms by up to 0.07 Å.", "The ground state leaves out spin–orbit coupling, which is strong on Rh, and can change or remove the moments, and with them the order and any gap."]}, "run_times": {"this_calculation": ["Drawing of randomly displaced supercells: 1 s on 4 vCPUs (AMD EPYC).", "r²SCAN single point, 4 runs (spin-polarised): from 45 s (54 atoms, 18 k-points) to 2.3 min (90 atoms, 12 k-points) on 16 vCPUs, summing to 5.6 min.", "Together these used 89 vCPU-minutes."]}}